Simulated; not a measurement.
{"formula": "CuO", "space_group": "P4_2/mmc", "property": "the electronic and static permittivities, Born charges and optical vibrations at Γ", "method": {"name": "the dielectric response, starting from the crystal as relaxed in r²SCAN+D3", "program": "our DFT code", "run_in": "r²SCAN+D3, with HSE06's ε∞", "as_run": ["Our DFT code calculated the vibrations at Γ and the Born charges in r²SCAN+D3, from the forces and the Berry phases with atoms moved, for the relaxed crystal, in its magnetic order and averaged over that order's domains. Perturbation theory here doesn't take that functional with spin, so the electronic permittivity is HSE06's, on the same structure. In our tests HSE06's electronic permittivity was 5% below the measured one in MnO, and 7 to 25% below PBEsol+U's in four oxides."], "by_quantity": ["birefringence: HSE06, on the structure from r²SCAN+D3, of the electrons alone, at long wavelengths; in size", "electronic permittivity: HSE06, on the structure from r²SCAN+D3", "refractive index: HSE06, on the structure from r²SCAN+D3, of the electrons alone, at long wavelengths"], "in_general": "Perturbation theory gives the electronic permittivity and, except in most magnets, the Born charges. Where it can't take the ground state's functional, another stands in. Harmonic vibrations give the ions' part. Against measurements, r²SCAN's electronic permittivity was typically 5% off (HSE06's 2%), at worst 31% high or 66% low, and the top frequency 3%. Across 120 crystals, r²SCAN's static permittivity was typically 4% off below 20, and 21% above. Our DFT code gives the electrons' response and force constants. A repeat uses VASP. Our own scripts take slopes where runs give only forces or Berry phases, impose symmetry and sum rules, find the modes, and apply Gonze and Lee's formulas."}, "notes": ["Our DFT code calculated the vibrations at Γ and the Born charges in r²SCAN+D3, from the forces and the Berry phases with atoms moved, for the relaxed crystal, in its magnetic order and averaged over that order's domains. Perturbation theory here doesn't take that functional with spin, so the electronic permittivity is HSE06's, on the same structure. In our tests HSE06's electronic permittivity was 5% below the measured one in MnO, and 7 to 25% below PBEsol+U's in four oxides."], "structure": {"cell": {"a": 2.878, "c": 5.134}, "sites": [["Cu", "2c", 0, 0.5, 0], ["O", "2e", 0, 0, 0.25]], "relaxed_in": "r²SCAN+D3", "starting_structure": "a measured one from the Crystallography Open Database"}, "values": {"electronic_permittivity": "5.18 (in HSE06, on the structure from r²SCAN+D3)", "static_permittivity": 7.4, "refractive_index": "2.277 (in HSE06, on the structure from r²SCAN+D3)", "birefringence": "0.184 (in HSE06, on the structure from r²SCAN+D3)", "lowest_optical_vibration_at_Γ_in_cm⁻¹": "177 (in r²SCAN+D3)", "highest_vibration_at_Γ_without_the_longitudinal_shift_in_cm⁻¹": "624 (in r²SCAN+D3)", "highest_vibration_at_Γ_with_the_longitudinal_shift_in_cm⁻¹": 657}, "notes_on_the_results": {"notes": ["Electronic permittivity ε∞, with the ions held: 4.90 in the plane of a and b and 5.75 along c, with a mean of 5.18. Well below the gap and above the vibrations, the mean gives a refractive index of 2.277, and the birefringence is 0.184, with the higher index for a field along c.", "Born charges in e, as means over directions: Cu +1.80 (principal values +0.68, +2.07 and +2.65), O −1.80 (principal values −2.07, −1.66 and −1.66).", "Static permittivity, with the ions free and the cell held: 6.95 in the plane of a and b and 8.36 along c, with a mean of 7.42. Of the 2.24 that the ions add to the mean, 1.37 comes from the vibration at 511 cm⁻¹ (kinetic energy 75% O and 25% Cu) and 0.87 from that at 544 cm⁻¹ (80% O and 20% Cu). The polar vibrations' mean frequency, weighted by what each adds and taken over inverse squares, is 523 cm⁻¹.", "Optical vibrations at Γ, without the longitudinal shift, in cm⁻¹: 177* (×2), 320, 324 (×2), 511* (×2), 544*, 624. Those marked * are infrared-active. The lowest one's kinetic energy is 95% Cu, and the highest one's 100% O. With the field that a long polar wave brings, the highest frequency in any direction is 657 cm⁻¹, and that vibration's kinetic energy is 80% O and 20% Cu.", "For comparison, the crystal was relaxed again and calculated wholly in PBEsol, with a U of 7 eV on Cu, without dispersion forces. Its volume there is 2.2% larger. That gives a mean electronic permittivity of 8.52 and a static one of 10.7, with the lowest vibration at 165 cm⁻¹."]}, "run_times": {"this_calculation": ["Our DFT code, r²SCAN+D3 finite-difference Γ-point phonons with their ground state (8 atoms, 243 k-points, spin-polarised): 5.0 min on 16 vCPUs (AMD EPYC).", "Our DFT code, r²SCAN+D3 single point with Berry-phase polarisation, 13 runs (8 atoms, 9×9×9 k-mesh, spin-polarised): 53 s to 4.5 min each on 16 vCPUs, summing to 26 min.", "Our DFT code, HSE06 single point (8 atoms, 108 k-points, spin-polarised): 32 s on 16 vCPUs (Intel Xeon).", "Our DFT code, HSE06 DFPT permittivity and Born charges with their ground state (8 atoms, 108 k-points, spin-polarised): 8.9 min on 16 vCPUs (AMD EPYC).", "Our DFT code, PBEsol+U single point, 5 runs (8 atoms, spin-polarised): from 5 s (108 k-points) to 17 s (480 k-points) on 4 vCPUs (AMD EPYC), summing to 40 s.", "Our DFT code, PBEsol+U search for the lowest filling of the orbitals, 2 runs (8 atoms, 32 k-points, spin-polarised, light settings): 4 to 6 s each on 4 vCPUs (AMD EPYC).", "Our DFT code, PBEsol+U relaxation, 2 runs (8 atoms, spin-polarised): 8 s (480 k-points, 2 steps) and 9 s (200 k-points, 8 steps) on 16 vCPUs (AMD EPYC).", "Our DFT code, PBEsol+U single point with band energies (8 atoms, 480 k-points, bands at 350 k-points, spin-polarised): 15 s on 16 vCPUs (AMD EPYC).", "Our DFT code, PBEsol+U single point with band energies (8 atoms, 480 k-points, bands at 34 k-points, spin-polarised): 23 s on 4 vCPUs (AMD EPYC).", "Our DFT code, PBEsol+U DFPT Γ-point phonons, permittivity and Born charges with their ground state (8 atoms, 243 k-points, 400-point k-mesh for the field's response in a reduced basis, spin-polarised): 6.3 min on 16 vCPUs (AMD EPYC).", "Together these used 13 vCPU-hours."]}}